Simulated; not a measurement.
{"formula": "FeRhIrPt", "space_group": "Pmmm", "property": "magnetic moments under pressure", "method": {"name": "r²SCAN, from cells of slightly less and more volume with the shape and atoms relaxed, at 0 K", "program": "dft", "known_error": "In our tests of r²SCAN on three strongly magnetic metals, the net moment's fall with pressure was within 12% of the measured one in two of them, but three times too small in YFe₂, and in 29 crystals whose d ln m/d ln V was 1 or more, another meta-GGA found no magnetic order in half, and typically differed by a factor of two in the rest."}, "notes": ["The values leave out spin–orbit coupling.", "The remaining notes are on the crystal's structure and ground state.", "r²SCAN puts the magnetic metals Cr, Fe and Co too low in energy beside many of their compounds, so one that has been made can seem unstable, most of all where that element is among its competing phases.", "r²SCAN can give a metal moments that are too large, or that the real one lacks, and can choose the wrong order."], "caution": "The crystal's structure or ground state is in some doubt; see the notes after the results.", "values": {"log_moment_slope_with_log_volume": 0.47, "hydrostatic_bulk_modulus_GPa": 268}, "structure": {"cell": {"a": 3.762, "b": 3.825, "c": 3.875}, "sites": [["Fe", "1a", 0, 0, 0], ["Rh", "1d", 0.5, 0, 0.5], ["Ir", "1f", 0.5, 0.5, 0], ["Pt", "1g", 0, 0.5, 0.5]], "relaxed_in": "r²SCAN", "starting_structure": "a calculated one from the Alexandria database"}, "ground_state": {"method": "r²SCAN", "program": "dft", "energy_above_hull_meV_per_atom": 32, "magnetic_order": "antiferromagnetic", "kind_of_order_is_decided_in_this_method": false}, "notes_on_the_results": {"notes": ["With 2% less and more volume (steps of 0.02 in ln V), and the shape and atoms relaxed, in the same magnetic order, the pressure changes by +5.63 and −5.10 GPa, which is a bulk modulus of 268 GPa. Each 1% of volume changes a by 0.29%, b by 0.37% and c by 0.34%.", "The integral of the spin density's size, which is 0.95 μB per atom, changes by −0.96% when squeezed and by +0.90% when stretched, so d ln m/d ln V is 0.47.", "The remaining notes are on the crystal's structure and ground state.", "The magnetic order is undecided, since the lowest states are too close to rank with confidence."]}, "run_times": {"this_property": ["r²SCAN relaxation in a fixed cell, 6 runs (8 atoms, 800 k-points, spin-polarised, 1 step): 13 to 28 s each on 16 vCPUs, summing to 2.1 min."]}}